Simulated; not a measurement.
{"formula": "K2SO4", "space_group": "Pnma", "property": "the optical frequencies, with the atoms that move in each", "method": {"name": "lattice dynamics at Γ, starting from the crystal as relaxed in BEEF-vdW", "program": "VASP 6.6.1", "run_in": "BEEF-vdW", "as_run": ["VASP calculated the vibrations at Γ from displacements in BEEF-vdW, for the relaxed crystal."], "in_general": "The harmonic frequencies at the zone centre of the primitive cell are calculated in the ground state's own method and magnetic order, for a metal or an insulator. They leave out the longitudinal shift, anharmonicity and the rest of the zone, so they can't show that a crystal is stable. Against 15 or more crystals' measurements, r²SCAN's and HSE06's highest frequency was typically 2 or 3% off, more if soft. Our DFT code gives the force constants, or VASP the forces on displaced atoms, from which our own scripts take them. The scripts impose the crystal's symmetry and the acoustic sum rule, and find the modes."}, "notes": ["VASP calculated the vibrations at Γ from displacements in BEEF-vdW, for the relaxed crystal."], "values": {"lowest_optical_vibration_at_Γ_in_cm⁻¹": 40, "highest_vibration_at_Γ_without_the_longitudinal_shift_in_cm⁻¹": 1115}, "structure": {"cell": {"a": 7.661, "b": 5.907, "c": 10.321}, "sites": [["K", "4c", 0.0094, 0.25, 0.201], ["K", "4c", 0.3277, 0.25, 0.9117], ["S", "4c", 0.2672, 0.25, 0.5806], ["O", "4c", 0.2015, 0.25, 0.4436], ["O", "4c", 0.4613, 0.25, 0.5827], ["O", "8d", 0.1998, 0.0431, 0.6478]], "relaxed_in": "BEEF-vdW", "starting_structure": "a measured one from the Crystallography Open Database"}, "notes_on_the_results": {"notes": ["Optical vibrations at Γ in cm⁻¹, each with the element that has the largest share of its kinetic energy: 40 (68% O), 45 (58% O), 61 (58% O), 62 (43% O), 70 (51% O), 75 (86% O), 78 (55% O), 80 (86% O), 82 (50% O), 90 (79% K), 92 (59% K), 94 (92% O), 95 (71% K), 95 (92% O), 96 (75% K), 97 (44% K), 99 (63% K), 101 (62% O), 103 (78% K), 108 (73% K), 108 (54% K), 111 (67% O), 111 (52% O), 111 (57% K), 113 (72% K), 114 (78% K), 121 (57% K), 122 (55% O), 122 (71% K), 124 (59% K), 126 (59% K), 128 (47% K), 128 (53% O), 129 (64% K), 130 (87% O), 132 (40% O), 136 (66% K), 140 (50% K), 143 (74% K), 143 (72% K), 148 (64% K), 156 (66% K), 156 (45% K), 166 (93% K), 169 (87% K), 423 (100% O), 426 (100% O), 427 (100% O), 427 (100% O), 429 (100% O), 432 (100% O), 432 (100% O), 434 (100% O), 582 (78% O), 584 (79% O), 586 (77% O), 586 (77% O), 586 (80% O), 587 (78% O), 589 (78% O), 589 (79% O), 591 (81% O), 591 (78% O), 595 (79% O), 600 (81% O), 926 (100% O), 926 (100% O), 927 (100% O), 928 (100% O), 1035 (54% O), 1046 (54% O), 1047 (54% O), 1048 (54% O), 1050 (54% O), 1052 (54% O), 1053 (54% O), 1074 (55% O), 1095 (55% O), 1095 (54% O), 1106 (54% O), 1115 (54% O). In a polar crystal these are the transverse frequencies.", "Each element's frequency in cm⁻¹, if one of its atoms moved in every primitive cell, all in step, with the other atoms held, as a root mean square over sites and directions: K 119, S 774 and O 574. The root mean square of all the frequencies at Γ, with the three acoustic ones as zero, is 527 cm⁻¹."]}, "run_times": {"this_calculation": ["VASP, BEEF-vdW forces in one displaced cell for Γ phonons, 26 runs (28 atoms, 24 k-points): 3.0 to 10 min each on 16 vCPUs, summing to 2.2 h."]}}